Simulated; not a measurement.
{"formula": "ZrTi2", "space_group": "Cmcm", "property": "electric field gradients and quadrupole couplings", "method": {"name": "r²SCAN", "program": "dft", "known_error": "In our tests on 74 crystals, 83 quadrupole couplings of various elements lay typically 10% from the measured ones, and within 25% four times in five, though small ones can be far off."}, "notes": ["The gradients are for atoms at rest. Vzz is the tensor's principal value of largest size. A coupling is the size of eQVzz/h, for the isotope's tabulated quadrupole moment Q (Stone, IAEA, INDC(NDS)-0833, 2021). A site's number counts its element's sites in the structure's order."], "caution": "Some of these results are doubtful; see the notes after them.", "structure": {"cell": {"a": 3.067, "b": 15.754, "c": 4.816}, "sites": [["Zr", "4c", 0, 0.1087, 0.25], ["Ti", "4c", 0, 0.444, 0.25], ["Ti", "4c", 0, 0.7783, 0.25]], "relaxed_in": "r²SCAN", "starting_structure": "a calculated one from the Open Quantum Materials Database"}, "values": {"sites": {"Zr": {"Vzz_1e21_V_per_m2": 3.89, "asymmetry": 0.62, "isotope": "91Zr", "quadrupole_coupling_size_MHz": 16.5, "highest_NQR_line_MHz": 4.66}, "Ti1": {"Vzz_1e21_V_per_m2": 2.09, "asymmetry": 0.04, "Vzz_axis": "along c", "isotope": "49Ti", "quadrupole_coupling_size_MHz": 12.5, "highest_NQR_line_MHz": 2.67}, "Ti2": {"Vzz_1e21_V_per_m2": 1.98, "asymmetry": 0.07, "Vzz_axis": "along c", "isotope": "49Ti", "quadrupole_coupling_size_MHz": 11.8, "highest_NQR_line_MHz": 2.53}}}, "ground_state": {"method": "r²SCAN", "program": "dft", "energy_above_hull_meV_per_atom": 73, "magnetic_order": "none"}, "notes_on_the_results": {"notes": ["At Zr, a coarser mesh of k-points may change the gradient by up to a quarter, or by 0.04 × 10²¹ V/m² where it is small.", "The remaining notes are on the crystal's structure and ground state.", "Another structure of this formula, one from the Materials Project in space group P6/mmm, lies 40 meV per atom below the crystal."]}, "run_times": {"this_property": ["r²SCAN single point with electric field gradients (6 atoms, 3,520 k-points): 27 s on 16 vCPUs (Intel Xeon).", "r²SCAN single point with electric field gradients (6 atoms, 1,620 k-points): 43 s on 4 vCPUs (Intel Xeon).", "Together these used 10 vCPU-minutes."]}}